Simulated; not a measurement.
{"formula": "RbBa2OsO5", "space_group": "Immm", "property": "relaxed structure and formation energy", "method": {"name": "r²SCAN", "program": "dft", "known_error": "On oxides and halides in our tests, it missed measured formation enthalpies by 0.07 eV per atom and volumes by 1% on average. Its competing phases and elements may have used any of our builds. Put on one zero, their energies agreed within 0.13 meV per atom in nine of ten, but about one magnetic run in fifty ended in another state."}, "notes": ["A learned potential took the relaxation's first steps, and DFT finished it. No distortion of lower symmetry was looked for, except any that an order of spins or orbitals brings, so the crystal may be unstable against one.", "The values with spin–orbit coupling rest on a further run, with no atom moved and the spins started along c. All the others leave it out.", "The hull is built from a list of measured and predicted phases of these elements, in the same method. Most of those were relaxed by a learned potential and then loosely by DFT, which in a few left the potential's cell as it was.", "In our tests the cohesive energies of 22 transition metals missed by 0.4 eV per atom on average, and a compound carries its elements' errors in proportion.", "A label such as O1 counts that element's sites, in the structure's order.", "The formation energy is relative to bcc Rb, bcc Ba, hcp Os and O₂ molecules.", "Our list of phases has no other structure of this formula, so none was compared.", "Its gap is called direct or indirect in the zone of the magnetic cell, which is twice as large as the crystal's primitive cell and folds its bands.", "With spin–orbit coupling a gap in r²SCAN is usually too narrow, so it needn't be nearer the real one than the gap without.", "The magnetic orders were compared without spin–orbit coupling, which is strong on Os, and can change which is lowest.", "r²SCAN can choose the wrong magnetic order, or give one to a crystal that really has none."], "caution": "Some of these results are doubtful; see the notes after them.", "structure": {"cell": {"a": 3.946, "b": 6.488, "c": 12.027}, "sites": [["Rb", "2a", 0, 0, 0], ["Ba", "4j", 0.5, 0, 0.2753], ["Os", "2c", 0.5, 0.5, 0], ["O", "2d", 0.5, 0, 0.5], ["O", "8l", 0, 0.2095, 0.3791]], "relaxed_in": "r²SCAN", "before_relaxation": {"source": "a calculated one from the Alexandria database", "space_group": "Immm", "cell": {"a": 3.958, "b": 6.583, "c": 12.21}, "sites": [["Rb", "2a", 0, 0, 0], ["Ba", "4j", 0.5, 0, 0.2759], ["Os", "2c", 0.5, 0.5, 0], ["O", "2d", 0.5, 0, 0.5], ["O", "8l", 0, 0.2097, 0.3787]]}}, "values": {"formation_energy_eV_per_atom": -2.127, "energy_above_hull_meV_per_atom": 14, "cohesive_energy_eV_per_atom": 5.14, "band_gap_eV": 1.33, "gap_is_direct": false, "least_direct_gap_eV": 1.34, "density_g_per_cm3": 6.8, "volume_Å3_per_atom": 17.1, "magnetic_order": "antiferromagnetic", "kind_of_order_is_decided_in_this_method": true, "net_moment_μB_per_formula_unit": 0.0, "formation_energy_with_spin_orbit_eV_per_atom": -2.129, "band_gap_with_spin_orbit_eV": 1.16, "dimensions_of_bonding": 3, "is_polar": false, "nearest_neighbours_Å": {"Os–O": 1.97, "Ba–O": 2.65, "Rb–O": 3.09}, "neighbours": {"Rb": "10 O (8 at 3.09 and 2 at 3.24 Å)", "Ba": "7 O (2 at 2.65 and 5 at 2.70 Å)", "Os": "6 O (2 at 1.97 and 4 at 1.99 Å) [OsO₆ octahedron, angles 86 to 94°]", "O1": "2 Os at 1.97 Å (180° apart), 2 Ba at 2.70 Å and 2 Rb at 3.24 Å", "O2": "1 Os at 1.99 Å, 3 Ba (1 at 2.65 and 2 at 2.70 Å) and 2 Rb at 3.09 Å"}, "shortest_distances_of_other_pairs_Å": {"Ba–Os": 3.35, "Rb–Os": 3.8, "Ba–Ba": 3.84, "Rb–Ba": 3.85, "Rb–Rb": 3.95, "Os–Os": 3.95}, "lowest_mixture_of_other_formulas": [{"formula": "Ba5Os2O10", "space_group": "Cc", "share_of_atoms": 0.708, "formation_energy_eV_per_atom": -2.366, "structure_is_by_analogy": true}, {"formula": "Rb4OsO5", "space_group": "P-1", "share_of_atoms": 0.139, "formation_energy_eV_per_atom": -1.523, "structure_is_by_analogy": true}, {"formula": "Rb4OsO4", "space_group": "I4/m", "share_of_atoms": 0.125, "formation_energy_eV_per_atom": -1.415, "structure_is_from": "Alexandria"}, {"formula": "BaO", "space_group": "Fm-3m", "share_of_atoms": 0.028, "formation_energy_eV_per_atom": -2.759, "structure_is_from": "the Materials Project"}], "energy_above_that_mixture_meV_per_atom": 14}, "notes_on_the_results": {"notes": ["Through its 7 O, Ba shares faces with 2 Os, edges with 6 Ba, and corners with 1 Ba and 2 Os. Through its 6 O, Os shares faces with 4 Ba, and corners with 4 Ba and 2 Os (Os–O–Os 180°). That count leaves out Rb.", "Without a U, the gap in r²SCAN of a compound with moments on an open d shell can be several times too narrow."]}, "run_times": {"relaxation_and_ground_state": ["The learned potential PET-MAD, first guess at the structure, which DFT may not use (9 atoms): 10 s on 4 vCPUs (Intel Xeon).", "r²SCAN single point, 7 runs: from 8 s (9 atoms, 128 k-points, light settings) to 38 s (9 atoms, 360 k-points, spin-polarised) on 4 vCPUs (Intel Xeon), summing to 2.5 min.", "r²SCAN single point, 5 runs (spin-polarised): from 7 s (18 atoms, 64 k-points, light settings) to 26 s (36 atoms, 60 k-points, light settings) on 16 vCPUs (Intel Xeon), summing to 66 s.", "r²SCAN relaxation, 2 runs (spin-polarised): 9 s (18 atoms, 36 k-points, 6 steps) and 21 s (9 atoms, 240 k-points, 7 steps) on 16 vCPUs (Intel Xeon).", "r²SCAN single point with band energies, 3 runs (18 atoms, spin-polarised): from 7 s (3×3×3 k-mesh, bands at 11 k-points) to 17 s (135 k-points, bands at 34 k-points) on 16 vCPUs, summing to 36 s.", "r²SCAN+SOC single point with band energies, 2 runs (18 atoms, 3×3×3 k-mesh): 16 s (with a search for the band edges over many further k-points) and 25 s (bands at 11 k-points) on 16 vCPUs (Intel Xeon).", "Together these used 57 vCPU-minutes."]}}